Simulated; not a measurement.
{"material": "ZnTe/GaP₀.₂₅Sb₀.₇₅ on InAs(110)", "family": "junctions between semiconductors of different families", "design": {"substrate": "InAs", "face": "110", "first": "ZnTe", "second": "GaP0.25Sb0.75"}, "junction": "ZnTe/GaP₀.₂₅Sb₀.₇₅ on InAs(110)", "substrate": "InAs", "face": "110", "method": "VASP. Each layer is strained to the substrate's lattice and relaxed in r²SCAN+rVV10. Its band edges are HSE06's, plus the shift that spin–orbit coupling gives the valence edge in r²SCAN. A superlattice of the two, relaxed in r²SCAN, lines them up. An alloy's conduction edge is the centre of its lowest unfolded valley. Its valence edge comes from the centre of its cell's three top levels, split again by the standard three-band formula, with its parents' calculated splitting under this strain and the cell's own strength of spin–orbit coupling.", "check_against_measurements": {"summary": "Against 14 measured junctions between families, the barrier for holes missed by 0.38 eV on average and by up to 0.75. Ten have germanium or its tin alloy as one side, six of them from one laboratory, and all ten steps came out too large in size. Only two join a III–V to a II–VI, and both came out about 0.2 eV too small. The other two, with silicon and copper chloride, came out 0.6 eV too small, and silicon-rich layers were left out of these rules after that was seen. Ten were measured on (001), where the offset depends on the interface's make-up, and all were calculated on (110). Barriers for electrons missed by 0.34 on average, their changes were no better than predicting none, and the gaps weren't scored.", "properties": {"barrier for holes": {"bar": "missed, with values 0.38 eV off on average against a bar of 0.34, though its error in a change is 0.17 where predicting no change has 0.49", "least_change_taken_as_resolved": "0.65 eV"}}, "failed": {"barrier for electrons": "an error in a change of 0.34 eV, against a bar of 0.17 and 0.33 for predicting no change"}}, "limits": "The atoms are at rest and the interfaces abrupt. Each layer is taken as coherent and uniform, whether or not it could be grown so. This method's gaps are mostly too small, by up to about 0.3 eV in cubic III–V compounds, 0.5 in cubic II–VI ones and 0.9 in ZnO, so it can close a narrow gap that is really open. Real interfaces between families mix and dope each other, which is left out. Against the centre of the top levels in cells of 256 atoms, in r²SCAN without spin–orbit coupling, an alloy's valence edge was mostly within 0.04 eV, but up to 0.12 too low in alloys of very unlike anions, whose highest, partly localised level lay up to 0.18 above it. The small cell also mixes the valleys, so the conduction edge can lie 0.3 eV above the cell's lowest level, and is then uncertain by about 0.1.", "definition": "A barrier is the step in energy that a carrier meets in passing from the first layer into the second, as the mean of the superlattice's two interfaces. For electrons it is the second layer's conduction edge less the first's, and for holes the first layer's valence edge less the second's.", "barriers_eV": {"HSE06": {"electrons": -0.943, "holes": -0.829}, "HSE06 with spin–orbit coupling": {"electrons": -0.943, "holes": -0.667}}, "alignment_as_calculated": "of type I, with both carriers in the second layer", "first_layer": {"material": "ZnTe", "cell": "four atoms", "unstrained_a_by_Vegards_law_A": 6.087, "mean_strain_in_plane_percent": -0.02, "strain_along_growth_axis_percent": 0.01, "mean_tensile_stress_in_plane_GPa": 0.0, "mean_bond_lengths_A": {"Zn–Te": 2.636}, "band_gap_eV": {"HSE06": 2.266, "HSE06 with spin–orbit coupling": 1.99}, "HSE06_valleys_above_conduction_edge_eV": {"Γ": [-0.0], "L": [0.41, 0.41, 0.41, 0.41], "Δ": [0.7, 0.7, 0.7], "X": [0.78, 0.78, 0.78]}, "r2SCAN_splitting_of_top_two_valence_bands_eV": 0.001, "structure_before_relaxing": {"cell_A": [[4.303, 0.0, 0.0], [0.0, 6.086, 0.0], [0.0, 0.0, 4.305]], "symbols": ["Zn", "Te", "Zn", "Te"], "positions_A": [[0.0, 0.0, 1.076], [0.0, 1.522, 3.228], [2.152, 3.043, 3.228], [2.152, 4.564, 1.076]]}, "structure_after_relaxing": {"cell_A": [[4.303, 0.0, 0.0], [0.0, 6.086, 0.0], [0.0, 0.0, 4.305]], "symbols": ["Zn", "Te", "Zn", "Te"], "positions_A": [[0.0, 0.0, 1.076], [0.0, 1.522, 3.228], [2.152, 3.043, 3.228], [2.152, 4.564, 1.076]]}}, "second_layer": {"material": "GaP0.25Sb0.75", "cell": "one special quasirandom structure of 32 atoms", "unstrained_a_by_Vegards_law_A": 5.941, "mean_strain_in_plane_percent": 2.44, "strain_along_growth_axis_percent": -1.19, "mean_tensile_stress_in_plane_GPa": 3.1, "mean_bond_lengths_A": {"Ga–P": 2.45, "Ga–Sb": 2.661}, "band_gap_eV": {"HSE06": 0.494, "HSE06 with spin–orbit coupling": 0.38}, "HSE06_valleys_above_conduction_edge_eV": {"Γ": [0.0], "L": [0.24, 0.22, 0.54, 0.55], "X": [0.85, 0.82, 0.74], "Δ": [0.78, 0.76, 0.77]}, "splitting_of_top_two_valence_bands_from_its_parents_under_this_strain_eV": 0.201, "small_cells_own_highest_level_above_the_valence_edge_eV": 0.074, "structure_before_relaxing": {"cell_A": [[8.607, 0.0, 0.0], [0.0, 12.172, 0.0], [0.0, 0.0, 8.281]], "symbols": ["Ga", "P", "Ga", "P", "Ga", "Sb", "Ga", "Sb", "Ga", "Sb", "Ga", "P", "Ga", "Sb", "Ga", "P", "Ga", "Sb", "Ga", "Sb", "Ga", "Sb", "Ga", "Sb", "Ga", "Sb", "Ga", "Sb", "Ga", "Sb", "Ga", "Sb"], "positions_A": [[0.0, 0.0, 1.035], [0.0, 1.522, 3.105], [2.152, 3.043, 3.105], [2.152, 4.564, 1.035], [0.0, 0.0, 5.176], [0.0, 1.522, 7.246], [2.152, 3.043, 7.246], [2.152, 4.564, 5.176], [0.0, 6.086, 1.035], [0.0, 7.608, 3.105], [2.152, 9.129, 3.105], [2.152, 10.65, 1.035], [0.0, 6.086, 5.176], [0.0, 7.608, 7.246], [2.152, 9.129, 7.246], [2.152, 10.65, 5.176], [4.303, 0.0, 1.035], [4.303, 1.522, 3.105], [6.455, 3.043, 3.105], [6.455, 4.564, 1.035], [4.303, 0.0, 5.176], [4.303, 1.522, 7.246], [6.455, 3.043, 7.246], [6.455, 4.564, 5.176], [4.303, 6.086, 1.035], [4.303, 7.608, 3.105], [6.455, 9.129, 3.105], [6.455, 10.65, 1.035], [4.303, 6.086, 5.176], [4.303, 7.608, 7.246], [6.455, 9.129, 7.246], [6.455, 10.65, 5.176]]}, "structure_after_relaxing": {"cell_A": [[8.607, 0.0, 0.0], [0.0, 12.172, 0.0], [0.0, 0.0, 8.302]], "symbols": ["Ga", "P", "Ga", "P", "Ga", "Sb", "Ga", "Sb", "Ga", "Sb", "Ga", "P", "Ga", "Sb", "Ga", "P", "Ga", "Sb", "Ga", "Sb", "Ga", "Sb", "Ga", "Sb", "Ga", "Sb", "Ga", "Sb", "Ga", "Sb", "Ga", "Sb"], "positions_A": [[0.154, -0.001, 1.157], [0.101, 1.481, 3.082], [2.031, 3.014, 2.996], [2.121, 4.526, 1.076], [0.171, 0.026, 5.054], [0.07, 1.512, 7.279], [2.142, 3.151, 7.41], [2.13, 4.552, 5.172], [0.172, 5.976, 1.041], [0.064, 7.658, 3.082], [2.137, 9.351, 3.112], [2.125, 10.711, 1.063], [0.024, 6.114, 5.191], [0.07, 7.66, 7.299], [2.123, 9.375, 7.263], [2.124, 10.716, 5.158], [4.14, -0.123, 1.047], [4.261, 1.504, 3.091], [6.637, 2.836, 3.099], [6.478, 4.533, 1.062], [4.126, -0.097, 5.176], [4.219, 1.497, 7.285], [6.448, 2.952, 7.267], [6.486, 4.531, 5.158], [4.122, 5.953, 1.071], [4.222, 7.665, 3.086], [6.449, 9.078, 3.078], [6.471, 10.72, 1.06], [4.285, 6.078, 5.164], [4.235, 7.653, 7.293], [6.475, 9.113, 7.296], [6.471, 10.691, 5.164]]}}, "superlattice_before_relaxing": {"cell_A": [[8.607, 0.0, 0.0], [0.0, 12.172, 0.0], [0.0, 0.0, 33.822]], "symbols": ["Zn", "Te", "Zn", "Te", "Zn", "Te", "Zn", "Te", "Zn", "Te", "Zn", "Te", "Zn", "Te", "Zn", "Te", "Zn", "Te", "Zn", "Te", "Zn", "Te", "Zn", "Te", "Zn", "Te", "Zn", "Te", "Zn", "Te", "Zn", "Te", "Zn", "Te", "Zn", "Te", "Zn", "Te", "Zn", "Te", "Zn", "Te", "Zn", "Te", "Zn", "Te", "Zn", "Te", "Zn", "Te", "Zn", "Te", "Zn", "Te", "Zn", "Te", "Zn", "Te", "Zn", "Te", "Zn", "Te", "Zn", "Te", "Ga", "P", "Ga", "P", "Ga", "Sb", "Ga", "Sb", "Ga", "Sb", "Ga", "P", "Ga", "Sb", "Ga", "P", "Ga", "Sb", "Ga", "Sb", "Ga", "Sb", "Ga", "Sb", "Ga", "Sb", "Ga", "Sb", "Ga", "Sb", "Ga", "Sb", "Ga", "P", "Ga", "P", "Ga", "Sb", "Ga", "Sb", "Ga", "Sb", "Ga", "P", "Ga", "Sb", "Ga", "P", "Ga", "Sb", "Ga", "Sb", "Ga", "Sb", "Ga", "Sb", "Ga", "Sb", "Ga", "Sb", "Ga", "Sb", "Ga", "Sb"], "positions_A": [[8.607, 0.0, 1.076], [8.607, 1.522, 3.228], [2.152, 3.043, 3.228], [2.152, 4.564, 1.076], [8.607, 0.0, 5.381], [8.607, 1.522, 7.533], [2.152, 3.043, 7.533], [2.152, 4.564, 5.381], [8.607, 0.0, 9.685], [8.607, 1.522, 11.838], [2.152, 3.043, 11.838], [2.152, 4.564, 9.685], [8.607, 0.0, 13.99], [8.607, 1.522, 16.142], [2.152, 3.043, 16.142], [2.152, 4.564, 13.99], [8.607, 6.086, 1.076], [8.607, 7.608, 3.228], [2.152, 9.129, 3.228], [2.152, 10.65, 1.076], [8.607, 6.086, 5.381], [8.607, 7.608, 7.533], [2.152, 9.129, 7.533], [2.152, 10.65, 5.381], [8.607, 6.086, 9.685], [8.607, 7.608, 11.838], [2.152, 9.129, 11.838], [2.152, 10.65, 9.685], [8.607, 6.086, 13.99], [8.607, 7.608, 16.142], [2.152, 9.129, 16.142], [2.152, 10.65, 13.99], [4.303, 0.0, 1.076], [4.303, 1.522, 3.228], [6.455, 3.043, 3.228], [6.455, 4.564, 1.076], [4.303, 0.0, 5.381], [4.303, 1.522, 7.533], [6.455, 3.043, 7.533], [6.455, 4.564, 5.381], [4.303, 0.0, 9.685], [4.303, 1.522, 11.838], [6.455, 3.043, 11.838], [6.455, 4.564, 9.685], [4.303, 0.0, 13.99], [4.303, 1.522, 16.142], [6.455, 3.043, 16.142], [6.455, 4.564, 13.99], [4.303, 6.086, 1.076], [4.303, 7.608, 3.228], [6.455, 9.129, 3.228], [6.455, 10.65, 1.076], [4.303, 6.086, 5.381], [4.303, 7.608, 7.533], [6.455, 9.129, 7.533], [6.455, 10.65, 5.381], [4.303, 6.086, 9.685], [4.303, 7.608, 11.838], [6.455, 9.129, 11.838], [6.455, 10.65, 9.685], [4.303, 6.086, 13.99], [4.303, 7.608, 16.142], [6.455, 9.129, 16.142], [6.455, 10.65, 13.99], [0.154, 12.171, 18.376], [0.101, 1.481, 20.3], [2.031, 3.014, 20.214], [2.121, 4.526, 18.294], [0.171, 0.026, 22.272], [0.07, 1.512, 24.497], [2.142, 3.151, 24.628], [2.13, 4.552, 22.39], [0.172, 5.976, 18.259], [0.064, 7.658, 20.3], [2.137, 9.351, 20.33], [2.125, 10.711, 18.282], [0.024, 6.114, 22.409], [0.07, 7.66, 24.517], [2.123, 9.375, 24.481], [2.124, 10.716, 22.376], [4.14, 12.049, 18.266], [4.261, 1.504, 20.31], [6.637, 2.836, 20.317], [6.478, 4.533, 18.28], [4.126, 12.075, 22.395], [4.219, 1.497, 24.503], [6.448, 2.952, 24.485], [6.486, 4.531, 22.376], [4.122, 5.953, 18.289], [4.222, 7.665, 20.304], [6.449, 9.078, 20.297], [6.471, 10.72, 18.278], [4.285, 6.078, 22.382], [4.235, 7.653, 24.512], [6.475, 9.113, 24.514], [6.471, 10.691, 22.382], [0.154, 12.171, 26.678], [0.101, 1.481, 28.602], [2.031, 3.014, 28.516], [2.121, 4.526, 26.596], [0.171, 0.026, 30.574], [0.07, 1.512, 32.799], [2.142, 3.151, 32.93], [2.13, 4.552, 30.692], [0.172, 5.976, 26.561], [0.064, 7.658, 28.602], [2.137, 9.351, 28.632], [2.125, 10.711, 26.584], [0.024, 6.114, 30.711], [0.07, 7.66, 32.819], [2.123, 9.375, 32.783], [2.124, 10.716, 30.678], [4.14, 12.049, 26.568], [4.261, 1.504, 28.612], [6.637, 2.836, 28.619], [6.478, 4.533, 26.582], [4.126, 12.075, 30.696], [4.219, 1.497, 32.805], [6.448, 2.952, 32.787], [6.486, 4.531, 30.678], [4.122, 5.953, 26.591], [4.222, 7.665, 28.606], [6.449, 9.078, 28.599], [6.471, 10.72, 26.58], [4.285, 6.078, 30.684], [4.235, 7.653, 32.814], [6.475, 9.113, 32.816], [6.471, 10.691, 30.684]]}, "superlattice_after_relaxing": {"cell_A": [[8.607, 0.0, 0.0], [0.0, 12.172, 0.0], [0.0, 0.0, 33.822]], "symbols": ["Zn", "Te", "Zn", "Te", "Zn", "Te", "Zn", "Te", "Zn", "Te", "Zn", "Te", "Zn", "Te", "Zn", "Te", "Zn", "Te", "Zn", "Te", "Zn", "Te", "Zn", "Te", "Zn", "Te", "Zn", "Te", "Zn", "Te", "Zn", "Te", "Zn", "Te", "Zn", "Te", "Zn", "Te", "Zn", "Te", "Zn", "Te", "Zn", "Te", "Zn", "Te", "Zn", "Te", "Zn", "Te", "Zn", "Te", "Zn", "Te", "Zn", "Te", "Zn", "Te", "Zn", "Te", "Zn", "Te", "Zn", "Te", "Ga", "P", "Ga", "P", "Ga", "Sb", "Ga", "Sb", "Ga", "Sb", "Ga", "P", "Ga", "Sb", "Ga", "P", "Ga", "Sb", "Ga", "Sb", "Ga", "Sb", "Ga", "Sb", "Ga", "Sb", "Ga", "Sb", "Ga", "Sb", "Ga", "Sb", "Ga", "P", "Ga", "P", "Ga", "Sb", "Ga", "Sb", "Ga", "Sb", "Ga", "P", "Ga", "Sb", "Ga", "P", "Ga", "Sb", "Ga", "Sb", "Ga", "Sb", "Ga", "Sb", "Ga", "Sb", "Ga", "Sb", "Ga", "Sb", "Ga", "Sb"], "positions_A": [[8.61, -0.021, 1.054], [8.606, 1.469, 3.247], [2.15, 2.986, 3.269], [2.158, 4.549, 1.127], [8.61, -0.039, 5.412], [8.61, 1.468, 7.575], [2.151, 2.991, 7.577], [2.151, 4.51, 5.423], [8.612, -0.047, 9.735], [8.604, 1.462, 11.899], [2.152, 2.98, 11.891], [2.15, 4.506, 9.735], [8.627, -0.074, 14.051], [8.67, 1.505, 16.19], [2.15, 3.181, 16.339], [2.154, 4.507, 14.038], [8.624, 6.115, 1.075], [8.607, 7.549, 3.289], [2.152, 9.063, 3.214], [2.16, 10.611, 1.041], [8.612, 6.035, 5.435], [8.61, 7.563, 7.573], [2.151, 9.09, 7.556], [2.15, 10.599, 5.38], [8.612, 6.035, 9.715], [8.603, 7.562, 11.857], [2.152, 9.074, 11.906], [2.15, 10.593, 9.735], [8.625, 6.034, 13.991], [8.676, 7.575, 16.14], [2.138, 9.28, 16.452], [2.156, 10.565, 14.094], [4.307, -0.003, 1.118], [4.305, 1.479, 3.292], [6.457, 3.0, 3.248], [6.451, 4.554, 1.089], [4.3, -0.047, 5.429], [4.301, 1.471, 7.575], [6.456, 2.988, 7.557], [6.457, 4.516, 5.407], [4.297, -0.053, 9.718], [4.306, 1.467, 11.864], [6.456, 2.997, 11.857], [6.455, 4.516, 9.704], [4.283, -0.063, 14.001], [4.236, 1.5, 16.128], [6.453, 2.983, 16.162], [6.45, 4.521, 14.002], [4.29, 6.141, 1.041], [4.304, 7.548, 3.277], [6.456, 9.064, 3.288], [6.452, 10.617, 1.157], [4.3, 6.034, 5.427], [4.3, 7.561, 7.572], [6.455, 9.077, 7.564], [6.456, 10.609, 5.42], [4.296, 6.035, 9.722], [4.307, 7.563, 11.869], [6.456, 9.089, 11.848], [6.455, 10.608, 9.705], [4.282, 6.052, 14.02], [4.236, 7.569, 16.196], [6.467, 9.062, 16.187], [6.451, 10.584, 14.007], [0.132, 12.166, 18.425], [0.097, 1.533, 20.282], [2.026, 3.069, 20.178], [2.116, 4.548, 18.257], [0.166, 0.07, 22.248], [0.066, 1.563, 24.461], [2.141, 3.198, 24.588], [2.128, 4.601, 22.355], [0.154, 5.959, 18.285], [0.066, 7.727, 20.254], [2.141, 9.421, 20.357], [2.119, 10.747, 18.335], [0.019, 6.164, 22.359], [0.068, 7.708, 24.475], [2.125, 9.421, 24.453], [2.126, 10.77, 22.38], [4.157, 12.045, 18.275], [4.261, 1.563, 20.264], [6.639, 2.888, 20.282], [6.481, 4.534, 18.223], [4.129, 12.129, 22.353], [4.223, 1.548, 24.468], [6.448, 3.007, 24.46], [6.485, 4.577, 22.345], [4.138, 5.907, 18.342], [4.221, 7.725, 20.264], [6.446, 9.146, 20.241], [6.478, 10.72, 18.17], [4.287, 6.125, 22.338], [4.235, 7.699, 24.471], [6.473, 9.163, 24.482], [6.468, 10.736, 22.346], [0.15, 12.22, 26.634], [0.104, 1.542, 28.544], [2.027, 3.082, 28.463], [2.121, 4.582, 26.546], [0.16, 0.1, 30.508], [0.019, 1.492, 32.767], [2.151, 3.015, 32.74], [2.123, 4.604, 30.648], [0.17, 6.031, 26.528], [0.075, 7.702, 28.583], [2.142, 9.407, 28.554], [2.126, 10.765, 26.53], [0.012, 6.175, 30.717], [0.027, 7.704, 32.834], [2.134, 9.268, 32.478], [2.125, 10.785, 30.567], [4.145, 12.1, 26.538], [4.251, 1.564, 28.582], [6.635, 2.879, 28.589], [6.478, 4.586, 26.558], [4.138, 12.144, 30.677], [4.283, 1.492, 32.838], [6.454, 2.993, 32.707], [6.489, 4.596, 30.636], [4.124, 6.002, 26.549], [4.214, 7.703, 28.573], [6.448, 9.105, 28.583], [6.471, 10.758, 26.561], [4.294, 6.118, 30.661], [4.276, 7.702, 32.769], [6.466, 9.176, 32.709], [6.475, 10.78, 30.627]]}, "run_times": ["r²SCAN+rVV10 relaxation of a strained layer in VASP, 2 runs (4 to 32 atoms): 70 to 3,078 s each on 16 vCPUs (AMD EPYC).", "r²SCAN and HSE06 levels of a strained layer in VASP, 2 runs (4 to 32 atoms): 178 to 3,669 s each on 16 vCPUs (AMD EPYC).", "r²SCAN levels of a strained layer, without and with spin–orbit coupling, in VASP, 2 runs (4 to 32 atoms): 76 to 1,141 s each on 16 vCPUs (AMD EPYC, Intel Xeon).", "r²SCAN relaxation of the superlattice in VASP (128 atoms): 3,477 s on 60 vCPUs (AMD EPYC)."]}